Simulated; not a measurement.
{"formula": "C8H30N4O24Sc2", "space_group": "P-1", "property": "Bader charges", "method": {"name": "r²SCAN+rVV10, with Bader's analysis of the density", "program": "our DFT code", "known_error": "In our tests on over 100 crystals, our DFT code's and VASP's mean charges of an element differed by 0.01 e in the median, and by about 0.3 e at most, in perchlorates, where our DFT code's match a calculation with all the electrons."}, "notes": ["Sites are numbered by element in the order of the structure's list, and are given only where an element's atoms differ by 0.05 e or more.", "A Bader charge is not an oxidation state: in a salt it's usually smaller, and in an alloy it also counts how the atoms share the space.", "Our own script averages the atoms' charges, and gives any maximum of the density on a bond between two like atoms of a non-metal or metalloid to those atoms.", "The remaining notes are on the crystal's structure and ground state.", "In a crystal of molecules, the gap in r²SCAN+rVV10 was typically 35 to 45% narrower than by G₀W₀ in our tests."], "values": {"mean_charges_e": {"N": 0.88, "H": 0.33, "Sc": 2.18, "C": 0.48, "O": -0.9}, "charges_of_unlike_sites_e": {"H1": 0.65, "H2": 0.08, "H3": 0.04, "H4": 0.04, "H5": 0.65, "H6": 0.64, "H7": 0.07, "H8": 0.06, "H9": 0.07, "H10": 0.03, "H11": 0.65, "H12": 0.63, "H13": 0.65, "H14": 0.66, "H15": 0.05, "O1": -0.62, "O2": -0.6, "O3": -1.28, "O4": -0.51, "O5": -0.47, "O6": -1.14, "O7": -0.61, "O8": -1.27, "O9": -1.3, "O10": -0.6, "O11": -1.29, "O12": -1.13}, "mean_basin_volumes_Å3": {"N": 5.7, "H": 4.2, "Sc": 8.3, "C": 7.5, "O": 15.7}}, "structure": {"cell": {"a": 7.513, "b": 9.183, "c": 9.665, "alpha": 85.24, "beta": 83.2, "gamma": 69.34}, "sites": [["N", "2i", 0.0321, 0.2437, 0.1277], ["N", "2i", 0.2708, 0.1453, 0.7972], ["H", "2i", 0.0111, 0.6178, 0.1794], ["H", "2i", 0.0993, 0.8565, 0.4059], ["H", "2i", 0.0806, 0.5239, 0.5993], ["H", "2i", 0.1294, 0.7888, 0.5824], ["H", "2i", 0.1826, 0.5979, 0.2663], ["H", "2i", 0.1796, 0.9601, 0.0817], ["H", "2i", 0.2326, 0.3545, 0.3797], ["H", "2i", 0.2634, 0.2596, 0.5465], ["H", "2i", 0.3183, 0.509, 0.6177], ["H", "2i", 0.3697, 0.9139, 0.4648], ["H", "2i", 0.3932, 0.8913, 0.1147], ["H", "2i", 0.3807, 0.3784, 0.8761], ["H", "2i", 0.4122, 0.869, 0.8259], ["H", "2i", 0.4399, 0.7348, 0.7223], ["H", "2i", 0.455, 0.7534, 0.3527], ["Sc", "2i", 0.3039, 0.6524, 0.9945], ["C", "2i", 0.1941, 0.7712, 0.4745], ["C", "2i", 0.222, 0.504, 0.5431], ["C", "2i", 0.2967, 0.3484, 0.4768], ["C", "2i", 0.3863, 0.791, 0.4563], ["O", "2i", 0.0012, 0.8434, 0.9552], ["O", "2i", 0.0893, 0.6192, 0.8662], ["O", "2i", 0.1517, 0.5834, 0.1732], ["O", "2i", 0.1679, 0.1016, 0.7335], ["O", "2i", 0.1679, 0.1968, 0.1967], ["O", "2i", 0.2109, 0.6208, 0.4334], ["O", "2i", 0.2304, 0.2883, 0.8172], ["O", "2i", 0.2838, 0.8624, 0.0984], ["O", "2i", 0.4038, 0.765, 0.8205], ["O", "2i", 0.4212, 0.0488, 0.8427], ["O", "2i", 0.4495, 0.4381, 0.91], ["O", "2i", 0.5014, 0.6966, 0.5603]], "relaxed_in": "r²SCAN+rVV10", "starting_structure": "a measured one from the Crystallography Open Database"}, "ground_state": {"method": "r²SCAN+rVV10", "program": "our DFT code", "energy_above_hull_meV_per_atom": 382, "magnetic_order": "none"}, "notes_on_the_results": {"notes": ["The basins leave out 3% of the cell, where the density is under 0.001 electrons per bohr³."]}, "run_times": {"this_property": ["Our DFT code, r²SCAN+rVV10 single point with Bader charges (68 atoms, 72 k-points): 27 s on 16 vCPUs (AMD EPYC)."]}}